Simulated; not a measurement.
{"formula": "AgAl", "space_group": "P4/nmm", "property": "Bader charges", "method": {"name": "r²SCAN, with Bader's analysis of the density", "program": "our DFT code", "known_error": "In our tests on over 100 crystals, our DFT code's and VASP's mean charges of an element differed by 0.01 e in the median, and by about 0.3 e at most, in perchlorates, where our DFT code's match a calculation with all the electrons."}, "notes": ["A Bader charge is not an oxidation state: in a salt it's usually smaller, and in an alloy it also counts how the atoms share the space.", "Our own script averages the atoms' charges, and gives any maximum of the density on a bond between two like atoms of a non-metal or metalloid to those atoms.", "Electrons between the atoms, as in an electride, count as an atom's unless the density has a maximum there."], "values": {"mean_charges_e": {"Ag": -0.91, "Al": 0.91}, "mean_basin_volumes_Å3": {"Ag": 21.0, "Al": 12.0}}, "structure": {"origin_choice": 2, "cell": {"a": 3.447, "c": 5.548}, "sites": [["Ag", "2c", 0.25, 0.25, 0.142], ["Al", "2c", 0.25, 0.25, 0.6339]], "relaxed_in": "r²SCAN", "starting_structure": "a calculated one from the Alexandria database"}, "ground_state": {"method": "r²SCAN", "program": "our DFT code", "energy_above_hull_meV_per_atom": 17, "magnetic_order": "none"}, "notes_on_the_results": {"notes": ["The remaining notes are on the crystal's structure and ground state.", "Another structure of this formula, one from Alexandria in space group Pmmn, lies 17 meV per atom below the crystal."]}, "run_times": {"this_property": ["Our DFT code, r²SCAN single point with Bader charges (4 atoms, 3,136 k-points): 14 s on 4 vCPUs (Intel Xeon)."]}}